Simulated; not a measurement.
{"material": "amorphous SiO₂/largely crystalline HfO₂ with an oxide layer of 50% Nb and 50% Sc, at 10.9×10¹⁴ cations/cm²", "family": "thinner and thicker dipole layers between amorphous silica and largely crystalline hafnia", "design": {"dopant": "Nb", "codopant": "Sc", "share": 50, "cations": 12}, "added_cations_1e14_per_cm2": {"Nb": 5.44, "Sc": 5.44}, "method": "Learned potentials made this structure. NEP89 quenched the two films, and PET-MAD relaxed them, and then, with every mass set to 25 u, melted the middle of the stack at 5000 K, held it at 3200 K for 4.5 ps, cooled it to 1400 K in 9 ps and then to 100 K, and relaxed it. r²SCAN at 500 eV (PAW, Γ point, dipole correction) then relaxed it for up to 12 steps, towards 0.12 eV/Å. Atoms tagged 0 stayed where the potentials put them, and those tagged 2 moved as one body. The undoped stacks' and crystalline oxides' values were calculated beforehand in the DFT code, with the same PAW files. A threshold shift is the vacuum step of a blank, which is the same stack with a layer of HfO₂, less this stack's. The blank's layer has as many cations as this one. What HSE06 adds to the blank is taken from a blank with eight. No cell was tested for whether bonds still join the silica to the hafnia.", "check_against_measurements": "At this dose the method failed its check. With La, Al and Y, mean shifts from the blank were 0.37 V off, where predicting no shift gives 0.29, though the three came out in the measured order. From the stack with no layer, which wasn't the check's zero, they were 0.20 V off. The measured values were interpolated or scaled from other doses, and the other elements and quantities are unchecked at this one. No measured shift was compared for Nb. Measured with Sc alone, in other stacks: −0.05 V for a whole film of its oxide, with fixed charge taken out (Adachi et al., ECS Transactions 11(4), 157, 2007).", "limits": "There is no silicon channel, gate metal or fixed charge, and the layer was put at the interface by hand. The potentials have no explicit long-range electrostatics. PET-MAD's energies favour large dipoles more than r²SCAN's do, so it probably exaggerates differences between layers. The slab's free faces can set its gap. The melt's height is fixed by an assumed volume for each oxide, which the added thickness mostly repeats.", "note": "This is one small glass. Its step scatters from glass to glass by 0.6 to 1.2 V, depending on the layer, so only the mean of many is a prediction. A state's shares are as the DFT code divides it among the atoms, and another division would give other shares.", "zero_of_the_shifts": "The blank only adds HfO₂ to HfO₂, which should shift nothing, yet its vacuum step lies 0.41 ± 0.05 V from that of the stack with no layer, for an unknown cause. So the zero of these shifts is unsure by about that much, and those from the blank were mostly more negative than the measured ones. This layer's mean shift is negative from the blank and positive from the stack with no layer, so the calculation doesn't show which way it moves a threshold.", "threshold_shift_of_all_cells_V": {"mean": -0.199, "standard_error": 0.065, "cells": 128, "mean_from_the_stack_with_no_layer": 0.211}, "r2SCAN": {"vacuum_step_hafnia_less_silica_eV": -0.601, "slab_gap_eV": 3.297, "highest_filled_state_shares": {"O": 0.95, "Si": 0.0, "Hf": 0.04, "Sc": 0.0, "Nb": 0.0}, "lowest_empty_state_shares": {"O": 0.32, "Si": 0.0, "Hf": 0.04, "Sc": 0.01, "Nb": 0.63}, "threshold_shift_V": -1.148, "largest_force_left_eV_per_angstrom": 0.101, "dopants": {"Nb": {"effective_coordination_number": 4.92, "oxygen_bond_angstrom": 1.936, "share_of_its_oxygens_on_Si": 0.0, "share_of_its_oxygens_on_Hf": 0.61}, "Sc": {"effective_coordination_number": 5.0, "oxygen_bond_angstrom": 2.072, "share_of_its_oxygens_on_Si": 0.27, "share_of_its_oxygens_on_Hf": 0.54}}, "Si_O_Si_bridges": 44, "oxygens_on_one_Si": 8, "O_O_bonds": 0}, "structure_from_the_learned_potentials": {"cell_angstrom": [10.5, 10.5, 31.0], "elements": "O Si O O O Si Si Si Si O O Si O O O O Si O O O O O O Si O Si O O O O O Si O O O O Si O O Si O O Si O Si Si O O O Si Si Si Si O Si Si O Si O O O Si Si O O O O O O O O O O Hf O O O Hf Hf Hf O O O Hf O O O O Hf Hf Hf Hf O Hf Hf O O O O O Hf Hf O O O Hf Hf Hf O O O O O O O Hf O O O O O O O Hf O O Hf Hf Hf O O Hf O O O O Hf O O O O O O Hf Sc O O O Nb Sc Nb O Sc O O O O O O O Nb O O Sc O O O O O Sc Nb O O O O Nb O Sc O Nb", "tags": "100111011111110000011000110101110111101010111000010100011101000001110001222211122121211111112122112221212221222211121112211212122111221122112212111111111111111111111111111111111111", "positions_angstrom": [[4.927, 10.284, 11.968], [4.524, 10.298, 6.022], [1.972, 4.996, 6.568], [3.269, 0.029, 9.984], [3.426, 6.108, 13.671], [3.758, 3.04, 11.823], [3.104, 3.962, 7.138], [10.138, 6.9, 12.28], [5.629, 8.909, 11.375], [1.025, 8.646, 10.231], [8.944, 6.316, 13.09], [0.863, 9.486, 11.598], [5.149, 5.133, 10.936], [9.418, 2.715, 10.584], [4.598, 0.019, 7.66], [3.506, 0.895, 5.359], [0.924, 6.164, 7.033], [7.426, 4.479, 6.415], [9.435, 8.549, 8.732], [1.066, 6.233, 12.595], [7.176, 8.756, 11.706], [1.912, 10.171, 6.964], [0.801, 6.593, 8.602], [9.848, 1.529, 6.366], [10.278, 8.594, 12.488], [6.188, 4.551, 12.407], [3.828, 8.836, 5.798], [8.555, 1.071, 12.527], [4.62, 3.964, 6.471], [1.564, 4.448, 14.543], [3.07, 1.631, 12.161], [10.499, 7.62, 9.527], [3.237, 8.404, 8.317], [2.616, 4.147, 12.136], [6.018, 5.935, 13.337], [8.277, 8.291, 14.767], [3.404, 0.169, 11.61], [7.57, 10.186, 7.615], [5.134, 3.289, 12.689], [2.565, 8.672, 6.842], [0.288, 0.479, 11.325], [9.697, 3.078, 6.773], [0.61, 4.267, 15.847], [4.709, 7.777, 12.085], [4.749, 7.002, 13.503], [2.15, 1.126, 6.242], [9.974, 0.565, 7.68], [9.91, 5.659, 6.649], [6.497, 2.114, 7.002], [4.692, 4.32, 9.604], [7.138, 0.727, 6.432], [9.325, 1.145, 11.137], [8.919, 4.444, 7.121], [8.658, 4.427, 8.74], [4.135, 9.626, 8.945], [8.475, 3.922, 10.208], [5.367, 8.964, 9.762], [2.157, 5.232, 13.257], [6.092, 4.233, 8.617], [2.3, 9.656, 12.275], [2.488, 2.455, 7.138], [8.942, 10.105, 8.498], [6.124, 3.7, 7.074], [1.508, 7.546, 6.359], [8.492, 1.073, 5.587], [7.463, 4.462, 11.228], [8.629, 0.318, 9.925], [9.8, 6.71, 10.678], [3.309, 4.565, 8.604], [6.03, 0.002, 5.486], [0.724, 1.404, 5.509], [4.221, 2.897, 10.258], [3.536, 2.786, 23.823], [5.286, 3.902, 24.104], [0.039, 5.313, 23.622], [5.28, 5.273, 25.573], [5.238, 7.473, 18.049], [6.951, 0.247, 21.54], [7.109, 5.293, 21.542], [7.039, 1.32, 25.214], [7.037, 0.063, 23.632], [0.188, 1.682, 19.528], [1.785, 0.023, 25.586], [6.926, 5.781, 18.367], [7.034, 8.037, 23.815], [5.222, 9.351, 21.948], [3.63, 9.782, 19.708], [6.623, 9.567, 16.598], [1.856, 8.106, 20.308], [1.649, 2.857, 20.337], [10.454, 5.573, 21.508], [10.208, 6.104, 17.912], [3.524, 5.313, 23.623], [8.844, 3.078, 19.794], [8.79, 3.901, 24.107], [8.783, 5.276, 25.574], [1.947, 9.397, 21.913], [5.207, 4.595, 21.965], [8.792, 0.024, 25.584], [5.287, 0.024, 25.587], [5.284, 9.154, 24.114], [3.421, 5.464, 21.512], [3.533, 0.062, 23.63], [5.557, 1.035, 18.326], [0.039, 2.786, 23.825], [3.53, 6.564, 25.208], [1.787, 3.904, 24.111], [10.423, 0.317, 21.394], [0.038, 0.064, 23.626], [0.032, 8.038, 23.818], [5.29, 2.466, 25.634], [1.779, 7.717, 25.638], [8.834, 4.115, 21.945], [10.09, 7.665, 16.694], [5.343, 1.382, 21.546], [3.538, 1.317, 25.214], [8.763, 6.668, 21.539], [7.316, 6.456, 16.408], [8.812, 9.514, 22.013], [1.789, 2.466, 25.641], [5.284, 7.714, 25.636], [3.77, 7.192, 20.63], [7.072, 9.468, 20.003], [7.031, 6.567, 25.203], [1.294, 4.943, 17.224], [7.029, 5.312, 23.618], [3.611, 0.374, 21.528], [8.784, 9.154, 24.11], [0.038, 1.315, 25.214], [3.647, 5.787, 16.47], [2.965, 4.498, 19.636], [10.239, 1.108, 17.113], [7.04, 2.787, 23.82], [8.78, 7.716, 25.635], [3.942, 9.751, 16.934], [1.811, 4.121, 21.966], [1.782, 9.154, 24.111], [3.532, 8.037, 23.824], [2.269, 8.225, 15.616], [1.657, 1.43, 21.751], [1.783, 5.274, 25.585], [8.788, 2.467, 25.641], [8.616, 1.452, 21.118], [0.032, 6.568, 25.208], [5.332, 8.341, 19.998], [1.656, 6.661, 21.756], [6.703, 10.494, 13.888], [5.959, 1.517, 15.765], [3.54, 4.38, 17.779], [7.294, 1.915, 14.186], [7.167, 0.846, 17.072], [7.127, 4.133, 19.929], [8.809, 8.28, 20.279], [3.331, 0.291, 14.623], [3.378, 2.596, 17.367], [7.296, 3.924, 13.646], [8.478, 1.499, 15.728], [9.723, 5.074, 15.664], [8.389, 1.93, 18.216], [5.333, 4.52, 17.986], [3.677, 7.614, 16.954], [0.101, 9.362, 20.067], [0.314, 0.056, 15.413], [5.202, 10.036, 15.057], [6.467, 6.652, 20.218], [2.439, 7.65, 18.301], [0.216, 6.83, 19.729], [0.414, 2.744, 16.285], [4.911, 7.976, 14.791], [8.031, 5.628, 14.649], [8.312, 8.291, 16.609], [0.075, 4.197, 19.995], [8.873, 10.04, 17.41], [8.746, 4.802, 18.236], [8.329, 7.383, 18.501], [3.741, 0.759, 18.254], [1.76, 0.44, 17.496], [8.192, 9.494, 13.173], [3.272, 1.742, 19.849], [2.074, 10.054, 15.717]]}, "structure_after_r2SCAN": {"cell_angstrom": [10.5, 10.5, 31.0], "elements": "O Si O O O Si Si Si Si O O Si O O O O Si O O O O O O Si O Si O O O O O Si O O O O Si O O Si O O Si O Si Si O O O Si Si Si Si O Si Si O Si O O O Si Si O O O O O O O O O O Hf O O O Hf Hf Hf O O O Hf O O O O Hf Hf Hf Hf O Hf Hf O O O O O Hf Hf O O O Hf Hf Hf O O O O O O O Hf O O O O O O O Hf O O Hf Hf Hf O O Hf O O O O Hf O O O O O O Hf Sc O O O Nb Sc Nb O Sc O O O O O O O Nb O O Sc O O O O O Sc Nb O O O O Nb O Sc O Nb", "tags": "100111011111110000011000110101110111101010111000010100011101000001110001222211122121211111112122112221212221222211121112211212122111221122112212111111111111111111111111111111111111", "positions_angstrom": [[4.89, 10.209, 11.982], [4.524, 10.298, 6.022], [1.972, 4.996, 6.568], [3.255, 0.004, 9.982], [3.388, 6.032, 13.59], [3.74, 2.988, 11.771], [3.104, 3.962, 7.138], [10.113, 6.845, 12.23], [5.619, 8.861, 11.35], [1.01, 8.629, 10.227], [8.941, 6.192, 13.004], [0.83, 9.443, 11.603], [5.123, 5.099, 10.931], [9.443, 2.7, 10.584], [4.598, 0.019, 7.66], [3.506, 0.895, 5.359], [0.924, 6.164, 7.033], [7.426, 4.479, 6.415], [9.435, 8.549, 8.732], [1.058, 6.189, 12.474], [7.163, 8.712, 11.682], [1.912, 10.171, 6.964], [0.801, 6.593, 8.602], [9.848, 1.529, 6.366], [10.251, 8.532, 12.475], [6.156, 4.515, 12.371], [3.828, 8.836, 5.798], [8.507, 1.056, 12.502], [4.62, 3.964, 6.471], [1.46, 4.418, 14.443], [3.052, 1.586, 12.112], [10.485, 7.61, 9.518], [3.237, 8.404, 8.317], [2.585, 4.084, 12.065], [5.976, 5.914, 13.291], [8.147, 8.141, 14.667], [3.377, 0.111, 11.611], [7.57, 10.186, 7.615], [5.109, 3.235, 12.647], [2.565, 8.672, 6.842], [0.263, 0.44, 11.356], [9.697, 3.078, 6.773], [0.488, 4.248, 15.736], [4.679, 7.712, 11.999], [4.687, 6.958, 13.432], [2.15, 1.126, 6.242], [9.974, 0.565, 7.68], [9.91, 5.659, 6.649], [6.497, 2.114, 7.002], [4.693, 4.298, 9.588], [7.138, 0.727, 6.432], [9.316, 1.132, 11.141], [8.919, 4.444, 7.121], [8.658, 4.427, 8.74], [4.135, 9.626, 8.945], [8.501, 3.91, 10.21], [5.38, 8.97, 9.736], [2.111, 5.176, 13.17], [6.092, 4.233, 8.617], [2.274, 9.595, 12.266], [2.488, 2.455, 7.138], [8.942, 10.105, 8.498], [6.124, 3.7, 7.074], [1.508, 7.546, 6.359], [8.492, 1.073, 5.587], [7.424, 4.374, 11.192], [8.627, 0.315, 9.919], [9.758, 6.691, 10.631], [3.309, 4.565, 8.604], [6.03, 0.002, 5.486], [0.724, 1.404, 5.509], [4.234, 2.858, 10.212], [3.311, 2.955, 23.65], [5.061, 4.072, 23.931], [-0.186, 5.482, 23.449], [5.054, 5.442, 25.4], [5.043, 7.486, 17.898], [6.744, 0.364, 21.36], [6.893, 5.392, 21.376], [6.814, 1.488, 25.041], [6.811, 0.232, 23.459], [-0.001, 1.77, 19.384], [1.56, 0.192, 25.413], [6.697, 5.811, 18.231], [6.808, 8.206, 23.642], [5.01, 9.478, 21.77], [3.404, 9.851, 19.551], [6.484, 9.545, 16.468], [1.647, 8.215, 20.141], [1.447, 2.962, 20.178], [10.247, 5.695, 21.329], [10.043, 6.055, 17.793], [3.299, 5.482, 23.45], [8.639, 3.178, 19.626], [8.564, 4.07, 23.934], [8.558, 5.445, 25.401], [1.709, 9.545, 21.735], [4.985, 4.71, 21.809], [8.566, 0.193, 25.411], [5.061, 0.193, 25.414], [5.058, 9.323, 23.941], [3.208, 5.576, 21.343], [3.308, 0.231, 23.457], [5.355, 1.022, 18.173], [-0.187, 2.955, 23.652], [3.304, 6.734, 25.035], [1.561, 4.073, 23.938], [10.23, 0.429, 21.229], [-0.187, 0.233, 23.453], [-0.193, 8.207, 23.645], [5.065, 2.635, 25.461], [1.553, 7.886, 25.464], [8.638, 4.241, 21.767], [9.944, 7.654, 16.623], [5.13, 1.495, 21.355], [3.312, 1.486, 25.041], [8.55, 6.78, 21.343], [7.146, 6.448, 16.302], [8.6, 9.636, 21.833], [1.564, 2.635, 25.468], [5.059, 7.883, 25.463], [3.562, 7.299, 20.479], [6.864, 9.567, 19.822], [6.806, 6.736, 25.03], [1.16, 4.891, 17.132], [6.804, 5.481, 23.445], [3.405, 0.491, 21.361], [8.559, 9.323, 23.937], [-0.187, 1.484, 25.041], [3.437, 5.796, 16.334], [2.815, 4.555, 19.477], [10.067, 1.093, 16.98], [6.815, 2.956, 23.647], [8.554, 7.885, 25.462], [3.765, 9.758, 16.777], [1.583, 4.261, 21.788], [1.557, 9.323, 23.938], [3.306, 8.206, 23.651], [2.118, 8.237, 15.428], [1.452, 1.579, 21.61], [1.558, 5.443, 25.412], [8.562, 2.636, 25.468], [8.407, 1.564, 20.967], [-0.193, 6.737, 25.035], [5.123, 8.431, 19.832], [1.443, 6.796, 21.595], [6.654, 10.445, 13.834], [5.83, 1.505, 15.644], [3.368, 4.378, 17.623], [7.192, 1.893, 14.1], [7.0, 0.825, 16.987], [6.897, 4.195, 19.791], [8.613, 8.397, 20.098], [3.202, 0.314, 14.498], [3.205, 2.598, 17.157], [7.244, 3.912, 13.611], [8.344, 1.45, 15.645], [9.624, 5.097, 15.61], [8.19, 1.938, 18.107], [5.163, 4.515, 17.791], [3.495, 7.627, 16.796], [-0.101, 9.473, 19.895], [0.146, 0.031, 15.272], [5.076, 10.033, 14.931], [6.232, 6.73, 20.062], [2.259, 7.701, 18.14], [0.017, 6.932, 19.561], [0.247, 2.723, 16.138], [4.785, 7.961, 14.699], [7.928, 5.668, 14.573], [8.165, 8.274, 16.528], [-0.12, 4.314, 19.793], [8.71, 10.031, 17.337], [8.522, 4.811, 18.094], [8.112, 7.407, 18.363], [3.526, 0.798, 18.095], [1.588, 0.444, 17.346], [8.158, 9.466, 13.163], [3.051, 1.812, 19.667], [1.928, 10.064, 15.562]]}, "run_times": ["melt and quench of 2 cells with the learned potential PET-MAD, 64 runs (180 atoms): 2,268 to 5,567 s each on 4 vCPUs (AMD EPYC, Intel Xeon).", "r²SCAN relaxation, 128 runs (180 atoms): 93 to 1,139 s each on 16 vCPUs (AMD EPYC, Intel Xeon).", "HSE06 single point, 4 runs (180 atoms): 490 to 1,133 s each on 16 vCPUs (AMD EPYC, Intel Xeon)."]}